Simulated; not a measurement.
{"formula": "CeVO4Cl", "space_group": "C2/m", "property": "lattice thermal conductivity", "of": {"temperature_K": 300}, "method": {"name": "the phonons' Boltzmann equation with three-phonon, four-phonon and isotope scattering, and wave-like tunnelling between branches, on forces from r²SCAN", "program": "The DFT code, phono3py 4.13 and FourPhonon 1.3, with our own scripts for the force constants", "known_error": "In our test of r²SCAN near 300 K on 44 crystals that are bonded in three dimensions, it lay typically 13% above single crystals' measured values and 50% above polycrystals', and one in ten was off by a factor of 2."}, "notes": ["The crystal is taken as perfectly ordered, and any mixing of its elements on one kind of site, as in a solid solution, would usually lower the conductivity, and greatly if their masses differ widely.", "The conductivity is a mean over directions, for the perfect lattice as it is at 0 K, whether or not that survives to this temperature.", "The force constants were fitted to the forces in 100 randomly displaced supercells, with Born charges found by perturbation theory with r²SCAN.", "The strongest bonds set the cubic forces' share, which says little of a loosely held atom.", "The carriers' medians are weighted by the heat that each mode carries, and that of the free path needn't be the product of the other two. These medians follow whichever modes still carry the heat, so more scattering can raise them.", "Branches are counted from the lowest at each wavevector.", "The phonons' mesh has 630 wavevectors, and a listed mode's share of the heat is that of all its equivalent wavevectors together. The modes nearest Γ also stand for the longer waves that the mesh misses, so their shares, and those of the lowest frequencies, depend on the mesh.", "Tunnelling between branches is in the conductivity, and is left out of the shares of the heat and of the medians.", "An element's sites are numbered in the order in which the structure lists them.", "Wavevectors q are in the reciprocal axes of the conventional cell.", "The remaining notes are on the crystal's structure and ground state.", "The gap in r²SCAN is typically 20 to 30% too narrow, by our tests."], "structure": {"cell": {"a": 10.136, "b": 7.108, "c": 6.718, "beta": 106.1}, "sites": [["Ce", "4i", 0.2341, 0, 0.1277], ["V", "4i", 0.3628, 0, 0.7291], ["O", "4i", 0.2851, 0, 0.4725], ["O", "4i", 0.4654, 0, 0.2243], ["O", "8j", 0.1917, 0.3145, 0.1453], ["Cl", "4i", 0.0165, 0, 0.7661]], "relaxed_in": "r²SCAN", "starting_structure": "a calculated one from the Alexandria database"}, "values": {"conductivity_W_per_m_K": 2.8, "conductivity_by_axis_W_per_m_K": {"a": 2.8, "b": 2.4, "c": 3.1}, "principal_conductivities_W_per_m_K": [2.4, 2.8, 3.2], "isotopically_pure_conductivity_W_per_m_K": 2.8, "conductivity_in_100_nm_grains_W_per_m_K": 2.3, "conductivity_by_axis_within_one_100_nm_grain_W_per_m_K": {"a": 2.3, "b": 2.0, "c": 2.6}, "frequency_below_which_heat_is_carried_in_100_nm_grains_cm-1": {"50%": 60, "90%": 315}, "percent_of_heat_by_the_lowest_three_branches_in_100_nm_grains": 66, "lattice_thermal_diffusivity_mm2_per_s": 1.4, "isochoric_heat_capacity_MJ_per_m3_K": 1.99, "heat_carriers": {"median_free_path_nm": 17, "median_speed_km_per_s": 2.9, "median_lifetime_ps": 5.0, "percent_of_heat_capacity_that_carries_half_the_heat": 1.4}, "frequency_below_which_heat_is_carried_cm-1": {"50%": 52, "90%": 254}, "percent_of_heat_by_frequency_cm-1": {"0 to 50": 47, "50 to 100": 29, "100 to 150": 6, "150 to 200": 5, "200 to 250": 2, "250 to 300": 1, "300 to 350": 3, "350 to 400": 0, "400 to 450": 1, "over 450": 5}, "percent_of_heat_by_branch": {"1": 28, "2": 30, "3": 13, "4": 3, "5": 2, "6": 1, "7 to 42": 23}, "modes_that_carry_the_most_heat": [{"branch": 2, "at": "q = (1/5, 0, 0)", "equivalent_wavevectors": 2, "frequency_cm-1": 20, "speed_km_per_s": 2.9, "lifetime_ps": 54, "percent_of_heat": 2.0}, {"branch": 2, "at": "q = (0, 0, 1/9)", "equivalent_wavevectors": 2, "frequency_cm-1": 16, "speed_km_per_s": 3.0, "lifetime_ps": 62, "percent_of_heat": 2.0}, {"branch": 2, "at": "q = (0, 1/7, 1/9)", "equivalent_wavevectors": 4, "frequency_cm-1": 32, "speed_km_per_s": 4.0, "lifetime_ps": 15, "percent_of_heat": 1.8}, {"branch": 3, "at": "q = (0, 1/7, 0)", "equivalent_wavevectors": 2, "frequency_cm-1": 42, "speed_km_per_s": 5.9, "lifetime_ps": 10, "percent_of_heat": 1.7}, {"branch": 3, "at": "q = (0, 1/7, 1/9)", "equivalent_wavevectors": 4, "frequency_cm-1": 46, "speed_km_per_s": 5.2, "lifetime_ps": 7.6, "percent_of_heat": 1.5}, {"branch": 3, "at": "q = (1/5, 0, 0)", "equivalent_wavevectors": 2, "frequency_cm-1": 43, "speed_km_per_s": 6.0, "lifetime_ps": 8.8, "percent_of_heat": 1.4}, {"branch": 1, "at": "q = (0, 1/7, 1/9)", "equivalent_wavevectors": 4, "frequency_cm-1": 19, "speed_km_per_s": 2.7, "lifetime_ps": 23, "percent_of_heat": 1.3}, {"branch": 2, "at": "q = (1/5, 1/7, 1/9)", "equivalent_wavevectors": 4, "frequency_cm-1": 42, "speed_km_per_s": 4.3, "lifetime_ps": 11, "percent_of_heat": 1.3}], "heat_capacity_weighted_anharmonic_linewidth_percent_of_frequency": 3.4, "cubic_forces_at_classical_thermal_displacements_percent_of_harmonic": 15, "four_phonon_percent_of_heat_carrying_phonons_scattering": 15, "tunnelling_percent_of_conductivity": 14}, "ground_state": {"method": "r²SCAN", "program": "dft", "energy_above_hull_meV_per_atom": 0, "magnetic_order": "none"}, "notes_on_the_results": {"notes": ["The direction of the lowest principal value lies along b.", "The conductivity would be 16% higher without four-phonon scattering, and unchanged in the relaxation-time approximation.", "Our own correction for the longest sound waves, which phono3py's mesh samples poorly, gives 9% of the conductivity.", "The grains' walls are taken to scatter every phonon. The conductivity in grains includes 0.39 W/(m K) of tunnelling, which was calculated again with the walls' scattering added to the modes' widths. The values by axis within one grain include tunnelling.", "Tunnelling isn't calculated again for the mean values without four-phonon scattering and with one isotope of each element, but is held at 0.39 W/(m K).", "By the fitted force constants, the lowest optical mode at Γ is 73 cm⁻¹, moving the atoms mostly along b, with 85% of its kinetic energy on Cl; and the lowest mode of the waves that double the cell, at q = (0, 0, 1/2), is 34 cm⁻¹, moving the atoms mostly along b, with 45% of its kinetic energy on Ce, 21% on Cl, 19% on O (11% on O3) and 15% on V. Under 40 cm⁻¹ the fit can be off by tens of cm⁻¹, and can hide a weak instability. A mode can be low because its atoms are heavy, so these shares needn't show which atom is held most loosely.", "A separate calculation of its harmonic spectrum, by frozen waves, found no imaginary mode at its own wavevectors."]}, "run_times": {"this_property": ["Drawing of randomly displaced supercells: 1 s on 4 vCPUs (AMD EPYC).", "r²SCAN single point, 98 runs: from 7 s (56 atoms, 9 k-points) to 82 s (70 atoms, 16 k-points) on 16 vCPUs, summing to 40 min.", "r²SCAN single point, 6 runs (42 atoms): from 28 s (2×2×2 k-mesh) to 51 s (9 k-points) on 4 vCPUs (Intel Xeon), summing to 4.2 min.", "r²SCAN DFPT permittivity and Born charges with their ground state (14 atoms, 100 k-points, 144-point k-mesh for the field's response in a reduced basis, 800-point k-mesh for the sum of the electric susceptibility): 5.3 min on 16 vCPUs (Intel Xeon).", "phono3py and FourPhonon, phonon Boltzmann transport with three-phonon scattering and randomly sampled four-phonon processes, after a fit of force constants to given forces (14 atoms, 630 three-phonon q-points): 7.9 min on 16 vCPUs (AMD EPYC).", "Together these used 15 vCPU-hours."]}}